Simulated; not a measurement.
{"title": "CH₃* + H* → CH₄(g), at the two atoms of one dimer (Si–CH₃ and Ge–H) on Si(001)-2×1", "sort": "recombinative desorption", "process": "epitaxy on Si from the vapour, or its doping, pretreatment or contamination", "equation": "CH₃* + H* → CH₄(g)", "surface": "Si(001)-2×1: rows of dimers, eight to a cell. It is clean but for the reacting site. The site is the two atoms of one dimer (Si and Ge), of which the first bears CH₃ and the second H. In the equation, * marks a group on the surface.", "series": [{"series": "recombinative desorption, as the reaction changes (crystal: Si; face: (001)-2×1; cover of the other sites: none; site: the two atoms of one dimer; site's atoms: Si and Ge)", "what_changes": "the reaction", "here": "CH₃* + H* → CH₄(g), at the two atoms of one dimer (Si–CH₃ and Ge–H)"}, {"series": "recombinative desorption, as the site's atoms change (reaction: CH₃* + H* → CH₄(g); crystal: Si; face: (001)-2×1; cover of the other sites: none; site: the two atoms of one dimer)", "what_changes": "the site's atoms", "here": "at the two atoms of one dimer (Si–CH₃ and Ge–H)"}, {"series": "recombinative desorption, as the face changes (reaction: CH₃* + H* → CH₄(g); crystal: Si; cover of the other sites: none; site's atoms: Si and Ge)", "what_changes": "the face", "here": "(001)-2×1, at the two atoms of one dimer (Si–CH₃ and Ge–H)"}, {"series": "recombinative desorption, as the cover of the other sites changes (reaction: CH₃* + H* → CH₄(g); crystal: Si; face: (001)-2×1; at the two atoms of one dimer (Si–CH₃ and Ge–H))", "what_changes": "the cover of the other sites", "here": "none"}, {"series": "recombinative desorption, as the site changes (reaction: CH₃* + H* → CH₄(g); crystal: Si; face: (001)-2×1; cover of the other sites: none; site's atoms: Si and Ge)", "what_changes": "the site", "here": "at the two atoms of one dimer (Si–CH₃ and Ge–H)"}], "method": {"slab": "The slab has 7 atomic layers, and was built at the bulk's r²SCAN+rVV10 lattice constants. Its lowest two layers are held, as is the underside's ending of H. The top's reconstruction and cover were chosen, and weren't tested against others. For this record DFT relaxed all but the 64 held atoms of the slab's 149 (GeSi₁₁₁CH₃₆), in a periodic cell of 15.37 by 15.37 Å at 90° (2.36 nm²) that is 25 Å high.", "dft": "Plane-wave PAW DFT in our DFT code, with a cutoff of 510 eV (around which the plane waves fade out), the single k-point (0.25, 0.25), Gaussian smearing of 0.02 eV and a dipole correction. Each gas is one molecule in a box, at the same cutoff. Structures were converged on r²SCAN+rVV10's own forces, to 0.03 eV/Å unless a doubt says otherwise, by our optimiser, in which a learned potential only chooses the next point. Each energy is then a single point with a search for lower electronic states, magnetic ones included. The values in HSE06-D3(BJ), rev-vdW-DF2 and RPBE are such single points on r²SCAN+rVV10's structures, and not those methods' own minima or saddles. RPBE has no dispersion term, so can put a state that dispersion binds, as it does a large adsorbed molecule, far too high.", "search": "Paths were searched with the potential PET-MAD (PET-MAD-S 1.6, learned from r²SCAN without spin), with D3(BJ) added. From 2 choices of reacting atoms it relaxed 217 poses with the bonds half made, tried to climb from 6 of them to saddles, and drove the bonds from 52 other starts, and found 2 paths, repeats included. 2 of the lowest paths were then tried in DFT. The record gives one that runs downhill from the gas if there is one, and otherwise the lowest, preferring those without side reactions. Each saddle has a negative curvature in DFT, and was followed down on both sides. A lower path, or another reaction altogether, may exist.", "zero_point_terms": "They are harmonic, from the vibrations of 11 atoms at and around the reacting bonds, with all the others held. Each is for r²SCAN+rVV10's own states, and needn't suit a method whose value is between others.", "warnings": "The optimiser's points go through the program's interface for dynamics, which can warn of a trajectory's energy whenever the search jumps to an unrelated structure. A real change of electronic state at a given structure shows against its single point, and is then listed as a doubt."}, "known_errors": ["This sort of step missed our check against measurements. Against 6 measured barriers to the desorption of H₂ from Si, Ge and diamond, and of HCl and HBr from Ge, with zero-point terms added and the lowest of our mechanisms for each, r²SCAN+rVV10 was off by 0.33 eV on average (15% of their mean size), and too high in 4. On the same structures the error was 0.34 eV (15%) in HSE06-D3(BJ), 0.43 eV (19%) in rev-vdW-DF2, 0.49 eV (21%) in RPBE. Of 8 differences over 0.3 eV between those cases, r²SCAN+rVV10 had the right sign in 8, and was off by 0.63 eV (39%) on average. Most of the references rest on desorption peaks with an assumed prefactor, and are uncertain by about 15%. The largest misses, on diamond, are each for one mechanism. ", "In 94 random steps of this kind, a second search with two to four times the tries found a path more than 0.1 eV lower, or one with no barrier, in 6, where barriers averaged 1.0 eV. Six slower ones hadn't ended, and neither search can find a mechanism that wasn't among its routes.", "On our structures, mostly of non-metals, VASP's single points repeated 133 of r²SCAN+rVV10's barriers to 0.008 eV on average (1% of their mean size), and 159 reaction energies to 0.012 eV (1%). A finer k-mesh moved such values by under 0.01 eV on average (under 1%), and by 0.17 eV at most.", "Energies are electronic ones, extrapolated to no smearing, with no zero-point, thermal or entropy terms and no spin–orbit coupling. They hold for this slab and coverage, and the slab's size wasn't varied for this case."], "doubts": ["Some of these results are doubtful; see the notes after them."], "reacting_bonds": {"site_and_mechanism": "the two groups join and leave", "bonds_to_form": ["C146–H145"], "bonds_to_break": ["Si11–C146", "Ge12–H145"], "pairs_that_the_search_drew_together": ["Si11–H145"]}, "outcome": "One saddle was found on the path.", "values": [{"quantity": "barrier", "definition": "The energy of the saddle less that of the surface before the step. The path itself starts 0.76 eV above the latter, and no barrier between those two was calculated.", "eV": {"r²SCAN+rVV10": 2.33, "HSE06-D3(BJ)": 2.34, "rev-vdW-DF2": 2.12, "RPBE": 2.14}, "agreement": "The slab's 3 methods with dispersion span 0.22 eV, or 9% of r²SCAN+rVV10's value.", "zero_point_term_to_add_eV": {"r²SCAN+rVV10": -0.08}}, {"quantity": "reverse barrier", "definition": "The energy of the saddle less that of the path's end.", "eV": {"r²SCAN+rVV10": 1.06, "HSE06-D3(BJ)": 1.15, "rev-vdW-DF2": 1.14, "RPBE": 1.26}, "agreement": "The slab's 3 methods with dispersion span 0.09 eV, or 8% of r²SCAN+rVV10's value.", "zero_point_term_to_add_eV": {"r²SCAN+rVV10": -0.1}}, {"quantity": "reaction energy", "definition": "The energy of the products apart less that of the surface before the step. It's negative where the step releases energy. The surface after is the lowest of 3 relaxed forms.", "eV": {"r²SCAN+rVV10": 1.46, "HSE06-D3(BJ)": 1.43, "rev-vdW-DF2": 1.16, "RPBE": 0.79}, "agreement": "The slab's 3 methods with dispersion agree on the sign, and span 0.30 eV, or 21% of r²SCAN+rVV10's value. RPBE, without dispersion, has the same sign as r²SCAN+rVV10.", "zero_point_term_to_add_eV": {"r²SCAN+rVV10": 0.0}}, {"quantity": "reaction energy before anything leaves", "definition": "The energy of the path's end less that of the surface before the step.", "eV": {"r²SCAN+rVV10": 1.27, "HSE06-D3(BJ)": 1.19, "rev-vdW-DF2": 0.98, "RPBE": 0.88}, "agreement": "The slab's 3 methods with dispersion agree on the sign, and span 0.29 eV, or 23% of r²SCAN+rVV10's value. RPBE, without dispersion, has the same sign as r²SCAN+rVV10.", "zero_point_term_to_add_eV": {"r²SCAN+rVV10": 0.02}}, {"quantity": "desorption energy of what leaves", "definition": "The energy of the products apart less that of the path's end. It includes the surface's relaxation afterwards, and no barrier to it was searched for.", "eV": {"r²SCAN+rVV10": 0.19, "HSE06-D3(BJ)": 0.24, "rev-vdW-DF2": 0.18, "RPBE": -0.09}, "agreement": "The slab's 3 methods with dispersion agree on the sign, and span 0.06 eV, or 32% of r²SCAN+rVV10's value. RPBE, without dispersion, has the opposite sign to r²SCAN+rVV10.", "zero_point_term_to_add_eV": {"r²SCAN+rVV10": -0.02}}], "rate_constants": {"about": "log₁₀ of rates in s⁻¹ over one saddle at one site, by harmonic transition-state theory. Each takes its method's energies, and r²SCAN+rVV10's quantum vibrations of the atoms that the zero-point terms cover, with those under 50 cm⁻¹ raised to that. The spread is that of the methods with dispersion. It isn't the whole error, since tunnelling, other paths, anharmonic motion and the other atoms' entropy are left out. None is given where a barrier is too low for the theory, or from a molecule that the method binds by under 3kT. They haven't been checked against measurements, and aren't rates of growth or etching.", "tables": [{"of": "From the surface before the step over the saddle.", "rates": [{"celsius": 400, "log10_per_second": {"r²SCAN+rVV10": -3.5, "HSE06-D3(BJ)": -3.5, "rev-vdW-DF2": -1.9, "RPBE": -2.1}, "spread_in_decades": 1.6}, {"celsius": 600, "log10_per_second": {"r²SCAN+rVV10": 0.5, "HSE06-D3(BJ)": 0.4, "rev-vdW-DF2": 1.7, "RPBE": 1.6}, "spread_in_decades": 1.3}, {"celsius": 800, "log10_per_second": {"r²SCAN+rVV10": 2.9, "HSE06-D3(BJ)": 2.9, "rev-vdW-DF2": 3.9, "RPBE": 3.8}, "spread_in_decades": 1.0}, {"celsius": 1000, "log10_per_second": {"r²SCAN+rVV10": 4.6, "HSE06-D3(BJ)": 4.6, "rev-vdW-DF2": 5.5, "RPBE": 5.4}, "spread_in_decades": 0.9}]}, {"of": "Backwards from the path's end over the saddle. The molecule can desorb instead, so this doesn't rank gases by how readily they react.", "rates": [{"celsius": 400, "log10_per_second": {"r²SCAN+rVV10": null, "HSE06-D3(BJ)": 2.8, "rev-vdW-DF2": null, "RPBE": null}}]}]}, "notes": ["HSE06-D3(BJ)'s values are less sure, since the program warned of the surface before the step, the saddle, the path's end and the surface after the step (dispersion reference change)."], "states": {"about": "All of these are r²SCAN+rVV10's, unless a key names another method. An atom's number is its place in the cell, and a bonded neighbour is any atom within about 1.3 times the sum of the covalent radii, which at a saddle can be a mere contact. Energies count from the surface before the step, with any arriving gas far away. An imaginary wavenumber is from DFT's curvature along a direction that the optimiser's model gave, so its size is a lower limit. Stiff vibrations are the harmonic ones above 1300 cm⁻¹, of the atoms around the reacting bonds alone. Bader's charges are left out where their basins were doubtful, and on a slab with covalent bonds between like atoms, where their signs can mislead. Löwdin's are on another scale, and are too positive by the electrons that their orbitals miss, as their mean shows. A slab's gap and edges are those of the whole thin slab at its k-points, surface states and underside included, so they aren't the material's own. Those points omit Γ, so they can overstate even the slab's gap, and serve only to compare states. Where a molecule has no bound empty level, its LUMO is a state of its box. The dipole is the whole cell's, and is positive where its positive end is on top.", "in_order": [{"state": "the surface before the step", "is": "a minimum", "energy_eV": 0.0, "lengths_Å": {"C146–H145": 3.77, "Si11–C146": 1.88, "Ge12–H145": 1.54, "Si11–H145": 3.38}, "stiff_vibrations_per_cm": [1444, 1444, 2064, 3015, 3098, 3112], "bonded_neighbours_Å": {"Si11": "C146 1.88, Si27 2.36, Si23 2.36, Ge12 2.45", "Ge12": "H145 1.54, Si28 2.40, Si24 2.40, Si11 2.45", "H145": "Ge12 1.54", "C146": "H149 1.09, H148 1.09, H147 1.09, Si11 1.88"}, "loewdin_charges_e": {"Si11": 0.4, "Ge12": 0.04, "H145": -0.01, "C146": -0.72, "mean of all atoms": 0.04}, "gap_eV": {"r²SCAN+rVV10": 0.64, "HSE06-D3(BJ)": 1.02}, "band_edges_from_the_vacuum_eV": {"r²SCAN+rVV10": {"highest_filled": -5.23, "lowest_empty": -4.59}, "HSE06-D3(BJ)": {"highest_filled": -5.4, "lowest_empty": -4.38}}, "dipole_e_Å": -0.14}, {"state": "the path's start", "is": "a minimum", "energy_eV": 0.76, "lengths_Å": {"C146–H145": 2.7, "Si11–C146": 1.87, "Ge12–H145": 1.78, "Si11–H145": 1.62}, "other_bonds_since_the_reactants": "Si11–Ge12 parted"}, {"state": "the saddle", "is": "a saddle", "energy_eV": 2.33, "lengths_Å": {"C146–H145": 1.46, "Si11–C146": 2.09, "Ge12–H145": 2.01, "Si11–H145": 1.64}, "angles_deg": {"Si11–C146–H145": 51, "Ge12–H145–C146": 174}, "imaginary_wavenumber_per_cm": 1182, "stiff_vibrations_per_cm": [1428, 1437, 1595, 3006, 3083, 3141], "bonded_neighbours_Å": {"Si11": "H145 1.64, C146 2.09, Si23 2.34, Si27 2.34, Ge12 2.60", "Ge12": "Si24 2.45, Si28 2.45, Si11 2.60", "H145": "Si11 1.64", "C146": "H147 1.09, H149 1.09, H148 1.09, Si11 2.09"}, "loewdin_charges_e": {"Si11": 0.36, "Ge12": -0.2, "H145": 0.2, "C146": -0.65, "mean of all atoms": 0.04}, "gap_eV": {"r²SCAN+rVV10": 0.64, "HSE06-D3(BJ)": 1.02}, "dipole_e_Å": -0.04}, {"state": "the path's end", "is": "a minimum", "energy_eV": 1.27, "lengths_Å": {"C146–H145": 1.09, "Si11–C146": 3.24, "Ge12–H145": 3.64, "Si11–H145": 2.87}, "bonded_neighbours_Å": {"Si11": "Si27 2.33, Si23 2.33, Ge12 2.45", "Ge12": "Si11 2.45, Si28 2.47, Si24 2.47", "H145": "C146 1.09", "C146": "H149 1.09, H148 1.09, H147 1.09, H145 1.09"}, "loewdin_charges_e": {"Si11": 0.28, "Ge12": -0.16, "H145": 0.2, "C146": -0.64, "mean of all atoms": 0.04}, "gap_eV": {"r²SCAN+rVV10": 0.6, "HSE06-D3(BJ)": 0.98}, "dipole_e_Å": -0.22}, {"state": "the surface after the step", "is": "a minimum", "bonded_neighbours_Å": {"Si11": "Si27 2.33, Si23 2.33, Ge12 2.45", "Ge12": "Si11 2.45, Si24 2.47, Si28 2.47"}, "loewdin_charges_e": {"Si11": 0.27, "Ge12": -0.16, "mean of all atoms": 0.04}, "gap_eV": {"r²SCAN+rVV10": 0.59, "HSE06-D3(BJ)": 0.97}, "band_edges_from_the_vacuum_eV": {"r²SCAN+rVV10": {"highest_filled": -5.33, "lowest_empty": -4.74}, "HSE06-D3(BJ)": {"highest_filled": -5.49, "lowest_empty": -4.53}}, "dipole_e_Å": -0.3}, {"state": "the leaving gas", "is": "a molecule of CH₄", "lengths_Å": {"C146–H145": 1.09}, "bonded_neighbours_Å": {"H145": "C146 1.09", "C146": "H147 1.09, H145 1.09, H148 1.09, H149 1.09"}, "loewdin_charges_e": {"H145": 0.21, "C146": -0.65, "mean of all atoms": 0.04}, "homo_lumo_gap_eV": {"r²SCAN+rVV10": 9.73, "HSE06-D3(BJ)": 10.18}}]}, "structures": {"about": "Positions in Å of the reacting groups and the atoms that hold them, with the vacuum along +z. The slab is periodic in its plane, so two bonded atoms may be printed a cell apart. The minima and saddles are r²SCAN+rVV10's.", "the path's start": "Si11 7.96 7.69 15.01; Ge12 11.30 7.69 15.43; Si23 7.79 5.69 13.78; Si24 11.44 5.85 13.78; Si27 7.79 9.68 13.78; Si28 11.43 9.52 13.78; H145 9.52 7.69 15.42; C146 7.13 7.68 16.69; H147 7.34 8.61 17.23; H148 6.05 7.60 16.56; H149 7.47 6.83 17.28", "the saddle": "Si11 8.41 7.69 14.76; Ge12 10.94 7.69 15.33; Si23 7.82 5.65 13.77; Si24 11.40 5.84 13.79; Si27 7.82 9.73 13.77; Si28 11.40 9.53 13.79; H145 9.14 7.66 16.23; C146 7.77 7.73 16.75; H147 7.79 8.75 17.14; H148 6.75 7.44 16.51; H149 8.13 7.02 17.50", "the path's end": "Si11 8.65 7.69 14.57; Ge12 10.95 7.69 15.41; Si23 7.79 5.67 13.79; Si24 11.43 5.87 13.81; Si27 7.78 9.71 13.80; Si28 11.44 9.50 13.81; H145 7.87 7.13 17.28; C146 6.89 7.61 17.30; H147 7.00 8.69 17.13; H148 6.25 7.18 16.53; H149 6.45 7.45 18.28"}, "notes_on_the_results": {"doubts": ["As relaxed, the path's start differs from the surface as it was built and described: it has lost 1 Si–Ge bond.", "The path's start lies 0.76 eV above the surface before the step. No path up to it was converged, so a higher saddle may lie there.", "By the path's start, Si11–Ge12 parted too. The equation doesn't show that, and the energies include it."]}, "run_times": ["relaxations with the learned potential PET-MAD and D3(BJ) (149 atoms): 77 s on 8 vCPUs (AMD EPYC).", "r²SCAN+rVV10 relaxation in our DFT code, with the learned potential PET-MAD choosing the steps, 7 runs (144 to 149 atoms): 69 to 168 s each on 16 vCPUs (AMD EPYC, Intel Xeon).", "r²SCAN+rVV10 single point in our DFT code, with a search for lower electronic states, 11 runs (144 to 149 atoms): 137 to 798 s each on 16 vCPUs (AMD EPYC).", "search for the step's paths with the learned potential PET-MAD and D3(BJ) (149 atoms): 8,094 s on 16 vCPUs (AMD EPYC).", "r²SCAN+rVV10 search for saddles and their ends in our DFT code, with the learned potential PET-MAD choosing the steps (149 atoms): 986 s on 16 vCPUs (AMD EPYC).", "r²SCAN+rVV10 relaxation of a molecule in our DFT code, with the learned potential PET-MAD choosing the steps (5 atoms): 28 s on 8 vCPUs (AMD EPYC).", "r²SCAN+rVV10 single point of a molecule in our DFT code, with a search for lower electronic states (5 atoms): 21 s on 8 vCPUs (AMD EPYC).", "rev-vdW-DF2 single point of a molecule in our DFT code, with a search for lower electronic states (5 atoms): 15 s on 8 vCPUs (AMD EPYC).", "RPBE single point of a molecule in our DFT code, with a search for lower electronic states (5 atoms): 10 s on 8 vCPUs (AMD EPYC).", "HSE06-D3(BJ) single point of a molecule in our DFT code, with a search for lower electronic states (5 atoms): 21 s on 8 vCPUs (AMD EPYC).", "rev-vdW-DF2 single point in our DFT code, with a search for lower electronic states (149 atoms): 116 s on 16 vCPUs (Intel Xeon).", "RPBE single point in our DFT code, with a search for lower electronic states (149 atoms): 74 s on 16 vCPUs (Intel Xeon).", "HSE06-D3(BJ) single point in our DFT code, with a search for lower electronic states (149 atoms): 24 s on one H200.", "rev-vdW-DF2 single points on 3 structures in our DFT code, with a search for lower electronic states (149 atoms): 279 s on 16 vCPUs (AMD EPYC).", "RPBE single points on 3 structures in our DFT code, with a search for lower electronic states (149 atoms): 193 s on 16 vCPUs (AMD EPYC).", "HSE06-D3(BJ) single points on 3 structures in our DFT code, with a search for lower electronic states (149 atoms): 68 s on one H200.", "r²SCAN+rVV10 force constants by finite differences in our DFT code, 4 runs (144 to 149 atoms): 493 to 1,293 s each on 16 vCPUs (AMD EPYC).", "r²SCAN+rVV10 force constants by finite differences in our DFT code (5 atoms): 93 s on 8 vCPUs (AMD EPYC)."]}